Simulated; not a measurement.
{"formula": "Cu2FeInTe4", "space_group": "I-4", "property": "magnetocrystalline anisotropy and orbital moments", "method": {"name": "r²SCAN with spin–orbit coupling, in the projected form, by second variation", "program": "dft", "known_error": "On insulators with first-row d³ or high-spin d⁵ ions in our tests, it missed the measured anisotropy by up to 0.35 meV per magnetic atom. On eight of those in the DFT code, second variation missed by up to 0.13 meV, which was half of that crystal's measured value, and gave the wrong sign for one with a tiny anisotropy. r²SCAN has no unique form for spins that can tilt. On 60 random magnets with small cells, in the DFT code but with older PAW data and coarser k-meshes, the spin–orbit part in its multicollinear form, which we trust less, differed from the projected form's by a median of 21%, and had the other sign for 6. In the projected form, second variation came within 10% of self-consistent runs for 56 of the 58 of those that had both."}, "notes": ["These values belong to the calculated collinear order, which may well not be the real one, and another order would have others.", "In the calculated order, spins are opposed in half of the Fe–Fe pairs at 6.07 Å and in half at 7.43 Å. The real crystal's pattern can be another.", "None of the insulators with first-row d³ or high-spin d⁵ ions that we set against measurement had a measured anisotropy over 0.3 meV per magnetic atom. Where the calculated one was larger, PBE and r²SCAN have differed by as much as a factor of two or three.", "The anisotropy is for 0 K, and includes the dipolar energy. We haven't tested the orbital moments against measurements.", "An element's sites are numbered as they come in the structure.", "The remaining notes are on the crystal's structure and ground state.", "r²SCAN+rVV10 can choose the wrong magnetic order, or give one to a crystal that really has none."], "caution": "The crystal's structure or ground state is in some doubt; see the notes after the results.", "structure": {"cell": {"a": 6.065, "c": 12.129}, "sites": [["Cu", "2a", 0, 0, 0], ["Cu", "2c", 0, 0.5, 0.25], ["Fe", "2b", 0, 0, 0.5], ["In", "2d", 0, 0.5, 0.75], ["Te", "8g", 0.2345, 0.2702, 0.382]], "relaxed_in": "r²SCAN+rVV10", "starting_structure": "a calculated one from the Alexandria database"}, "values": {"anisotropy_constant_MJ_per_m3": 0.47, "anisotropy_energy_meV_per_magnetic_atom": 0.65, "easy_axis": "[−0.40 1 0.35]", "hard_axis": "[0.40 1 −0.59]", "direction_is_clear_of_the_known_error": true, "orbital_moments_μB": {"spins along [−0.40 1 0.35]": {"Cu2": 0.002, "Fe": 0.137, "Te": 0.004}, "spins along [1 0.10 0.21]": {"Cu2": 0.002, "Fe": 0.134, "Te": 0.005}}}, "ground_state": {"method": "r²SCAN+rVV10", "program": "dft", "energy_above_hull_meV_per_atom": 56, "magnetic_order": "antiferromagnetic"}, "notes_on_the_results": {"notes": ["Spin–orbit coupling is added to the collinear state by second variation. In r²SCAN the spin moments within atomic spheres are Cu2 ±0.04, Fe ±3.48, Te ±0.05 μB. Without spin–orbit coupling, and on a rough k-mesh, the gap is about 0.2 eV.", "The easiest direction is [−0.40 1 0.35]. Spins along [1 0.10 0.21] cost 0.65 meV per magnetic atom more, and along [0.40 1 −0.59], the hardest, 1.23. The barrier between the first two is K = 0.47 MJ/m³, to within about 0.02 from the k-points and their smearing. The order has less symmetry than the crystal, and this is for the domain whose spins are reversed by the shortest step along b and kept by that along a.", "In meV per magnetic atom, the energy along [1 0.10 0.21] less that along [−0.40 1 0.35] is made of +0.66 from spin–orbit coupling in second variation and −0.01 from the dipolar fields between the atoms (without a sample's shape). Half the change in each element's spin–orbit energy is Cu +0.00, Fe −0.03, In +0.01, Te +0.65. That splits what two elements cause together equally between them, and would add up to the first part if second order were exact.", "Orbital moments are means over a site's atoms, projected on orthogonalised (Löwdin) atomic orbitals, in second variation, and positive where parallel to the atom's spin.", "The dipolar part is summed over the spin density of the run without spin–orbit coupling. It leaves out each atom's field on itself, taking an atom to be all the points that lie nearest to it.", "In its projected form, r²SCAN sees the spin density only along the direction that is being tested, so a tilt of the spins away from that direction has no exchange field.", "The finest k-mesh has 720 points, with a smearing of 0.1 eV. The directions are compared by their free energies at that smearing. The PAW data and the cutoff, of 561 eV, are the defaults of the DFT code.", "The remaining notes are on the crystal's structure and ground state.", "Calculated moments can open a gap as narrow as this crystal's in one that is really a metal, as r²SCAN's do in TaSe₂, though a real gap may also be wider."]}, "run_times": {"this_property": ["r²SCAN single point, 2 runs (16 atoms, spin-polarised): 54 s (40 k-points) and 1.7 min (90 k-points) on 16 vCPUs (Intel Xeon).", "NumPy and SciPy, dipolar sum over the spin density: 10 s on 16 vCPUs (Intel Xeon).", "r²SCAN single point with force-theorem magnetic anisotropy, continued from the converged state (16 atoms, 90 k-points, 720-point k-mesh for the non-self-consistent bands, spin-polarised): 19 min on 16 vCPUs (Intel Xeon).", "Together these used 5.9 vCPU-hours."]}}